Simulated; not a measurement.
{"step": "CH3CH2CH2CH2* → CH3CH2CH2CH* + H*", "face": "C54-TiSi₂(111)", "about": "Part of a network of reactions for the thermal atomic layer deposition of TiSi2 on itself. The slab was cut from the crystal at rev-vdW-DF2's lattice (a = 4.805, b = 8.267, c = 8.541 Å), and is 6.9 Å thick, with its lowest 42% of atoms held and Si outermost. In rev-vdW-DF2 it had the lowest surface energy of 26 endings of 9 low-index faces that aren't polar, each in its smallest cell, at chemical potentials midway between those of the film's equilibria with its two neighbouring solids. In rev-vdW-DF2's tests of this slab with Cl, CO and an adatom, a finer k-mesh than the energies' moved an energy of adsorption by up to 0.01 eV (1.1%), a wider cell (where the site was the same) by 0.006 eV (0.5%), and more held layers by 0.04 eV (3.5%), where the percentages are of those energies' mean size. The film is taken to be this form of the crystal, though it may grow in another, or be amorphous.", "method": "Plane-wave PAW DFT in our DFT code. rev-vdW-DF2 made the structures and vibrations, from starts that learned potentials proposed, and r²SCAN+rVV10, optB88-vdW and RPBE are single points on those structures. optB88-vdW is close kin to rev-vdW-DF2, so their agreement shows little, and RPBE has no dispersion, so it binds large fragments too weakly. A star marks what is adsorbed. Each fragment is alone in its cell on a clean face, where a film that grows is crowded and rough. Energies are electronic, with no zero-point energy unless they say so. The slab is Ti24Si48, with its lowest 30 atoms held, in a cell of 1.36 nm² by 25 Å, with a dipole correction. Its k-mesh is 2×2 shifted for structures and 3×3 for energies, which are extrapolated from a Gaussian smearing of 0.2 eV. Each energy had a search for lower electronic states. rev-vdW-DF2's also tested for a magnet, and the other methods have spin only where it found one. Wavenumbers are with the slab held still, so by the reduced mass the stretch of a bond to one of its atoms is too low, by up to about half where that atom is much the lighter. Reactants and products are each at their lowest found, and apart, from runs that aren't among those timed here. Atoms count as bonded within 1.22 times the sum of their covalent radii plus 0.1 Å, and hollows of different stacking aren't told apart.", "search": "The learned potential PET-MAD began 18 scans and 40 guesses with the bonds half made, and refined the lowest, which it also tried at 24 other places. Another learned potential climbed from 32 copies of the lowest tops. DFT tried 4 of the lowest paths, and a lower one may exist. Moves between sites and conformers are taken to be faster than the step. One calculator jumped between all these structures, which is the likely cause of any warning on its trajectory's energy.", "known_errors": ["Against 15 barriers of small molecules on Ru, Rh, Ir and NiAl, derived from measurements (three are those of functionals that match molecular beams, one of them RPBE), the mean absolute error was 0.41 eV (46% of the mean size) in rev-vdW-DF2, 0.50 (55%) in r²SCAN+rVV10, 0.35 (39%) in optB88-vdW and 0.16 (18%) in RPBE. On average rev-vdW-DF2 put the 7 from the gas 0.56 eV (77%) too low, the 5 splittings on the surface 0.29 eV (31%) too low and the 3 recombinations 0.28 eV (22%) too high. In rev-vdW-DF2, 29 differences between them of over 0.2 eV (0.87 on average) were 58% off, and 86% had the right sign. So rev-vdW-DF2 missed our pass mark (0.2 eV and 25%, with differences under 50% off and 85% right in sign). RPBE met it. Trends between faces are barely tested. No measured case had a halogen, a precursor or a large ligand, or was on Mo or a silicide.", "A random 162 steps were searched again on PET-MAD alone, about three times as hard and from another seed. In rev-vdW-DF2 its top was over 0.1 eV lower (about 14% of a typical barrier) in 24, and that much higher in 11. Only 10 of the lower ones were converged saddles that lead to the products, and those were at most 0.5 eV lower.", "As a test of the program alone, VASP made r²SCAN+rVV10 single points on the same structures for 1099 steps of smaller fragments without spin. Its barriers differed from our DFT code's by a mean 0.004 eV (0.6% of their mean size), and by at most 0.03."], "outcome": "The top is a saddle that was converged on DFT's forces, with a negative curvature along its mode. DFT relaxations from its two sides gave the structures before and after it. Those could stop at 0.05 eV/Å, so either may be a shelf and no true minimum.", "top_above_the_reactants_eV": {"rev-vdW-DF2": 0.89, "r²SCAN+rVV10": 0.93, "optB88-vdW": 0.92, "RPBE": 0.93, "range": "0.04 eV, 4% of their mean size (0.04 eV without RPBE)"}, "reaction_energy_eV": {"rev-vdW-DF2": 0.34, "r²SCAN+rVV10": 0.4, "optB88-vdW": 0.35, "RPBE": 0.66, "range": "0.32 eV, 73% of their mean size (0.06 eV without RPBE)", "signs": "agree"}, "rates": {"about": "By transition-state theory, at kT/h over the highest in free energy of the top and the two sides, with no tunnelling, diffusion or count of equivalent paths. Where two fragments meet, a constant is per site, and is to be multiplied by both coverages. The adsorbate's atoms vibrate harmonically on a rigid slab, with imaginary modes and those under 50 cm⁻¹ raised to that, which understates the entropy of what is loosely bound.", "°C": [200, 300, 400], "forward": {"rev-vdW-DF2_zero_point_change_to_the_top_eV": -0.15, "rev-vdW-DF2_prefactor_over_the_top_at_300_°C_per_s": "6.5e+12", "log10_rate_constant_per_s": {"rev-vdW-DF2": [4.9, 6.3, 7.4], "r²SCAN+rVV10": [4.5, 6.0, 7.1], "optB88-vdW": [4.5, 6.0, 7.1], "RPBE": [4.5, 6.0, 7.0], "range": [0.4, 0.3, 0.4], "range_without_RPBE": [0.4, 0.3, 0.3]}}, "backward": {"rev-vdW-DF2_zero_point_change_to_the_top_eV": -0.03, "rev-vdW-DF2_prefactor_over_the_top_at_300_°C_per_s": "2.6e+13", "log10_rate_constant_per_s": {"rev-vdW-DF2": [7.9, 9.0, 9.7], "r²SCAN+rVV10": [8.1, 9.1, 9.8], "optB88-vdW": [7.7, 8.7, 9.5], "RPBE": [10.9, 11.4, 11.7], "range": [3.2, 2.7, 2.2], "range_without_RPBE": [0.4, 0.4, 0.3]}}}, "in_rev-vdW-DF2": {"apart": {"CH3CH2CH2CH2*": "C to 1 Si", "CH3CH2CH2CH*": "C to 2 Si and 1 Ti; H to 1 Ti", "H*": "H to 1 Si and 1 Ti"}, "along_the_path": {"before": {"eV_against_the_top_on_the_structures_mesh": -0.89, "parting_C1–H3_Å": 1.13, "bonded": "C to 1 Si"}, "top": {"eV_against_the_top_on_the_structures_mesh": 0.0, "parting_C1–H3_Å": 1.72, "bonded": "C to 1 Si and 1 Ti; H to 1 Si and 1 Ti"}, "after": {"eV_against_the_top_on_the_structures_mesh": -0.21, "parting_C1–H3_Å": 2.45, "bonded": "C to 1 Si and 1 Ti; H to 1 Si and 1 Ti"}}, "at_the_top": {"bonds_to_the_slab_Å": {"C1–Si(s)": [1.84], "C1–Ti(s)": [2.45], "H3–Si(s)": [1.82], "H3–Ti(s)": [1.83]}, "own_bonds_Å": {"C1–C4": 1.52, "C4–C7": 1.53, "C7–C10": 1.53}, "bader_charge_e": -1.16, "bader_charges_e": {"C1": -0.97, "C4": 0.06, "C7": 0.06, "C10": 0.03}, "work_function_eV": {"clean": 4.68, "with_it": 4.42}, "d_band_centre_of_the_bonded_atoms_when_clean_eV": 1.13, "largest_move_of_a_slab_atom_Å": 0.29, "wavenumbers_cm-1": "844i 33 50 88 126 160 221 246 362 459 561 693 730 844 872 901 1009 1027 1053 1072 1187 1229 1265 1283 1315 1363 1415 1436 1447 1454 1479 2889 2916 2923 2935 2939 2954 2996 3009", "structure_Å": "C1 0.00 0.00 1.28; H2 0.64 -0.69 1.85; H3 1.54 0.22 0.55; C4 -0.62 1.05 2.19; H5 0.17 1.71 2.58; H6 -1.30 1.70 1.61; C7 -1.40 0.44 3.37; H8 -2.20 -0.21 2.97; H9 -0.73 -0.21 3.95; C10 -2.00 1.51 4.27; H11 -1.22 2.16 4.69; H12 -2.69 2.16 3.70; H13 -2.56 1.07 5.10; Ti(s) 0.65 0.86 -0.92; Si(s) -0.99 -1.02 0.11; Si(s) 2.59 -0.62 -0.67"}}, "run_times": ["a search for a fragment's poses with the learned potential PET-MAD (85 atoms): 571 s on 16 vCPUs (AMD EPYC).", "a search for a step's saddles with the learned potential PET-MAD (85 atoms): 1,020 s on 16 vCPUs (AMD EPYC).", "rev-vdW-DF2 search for a saddle and its ends in our DFT code, with the learned potential PET-MAD choosing the steps, 2 runs (85 atoms): 346 to 868 s each on 16 vCPUs (AMD EPYC).", "rev-vdW-DF2 relaxation of a slab in our DFT code (72 atoms): 25 s on 16 vCPUs (AMD EPYC).", "rev-vdW-DF2 single point on a slab in our DFT code, with a search for lower electronic states, 3 runs (72 to 85 atoms): 14 to 272 s each on 16 vCPUs (AMD EPYC).", "r²SCAN+rVV10 single point on a slab in our DFT code, with a search for lower electronic states, 2 runs (72 to 85 atoms): 85 to 136 s each on 16 vCPUs (AMD EPYC).", "optB88-vdW single point on a slab in our DFT code, with a search for lower electronic states, 2 runs (72 to 85 atoms): 27 to 145 s each on 16 vCPUs (AMD EPYC, Intel Xeon).", "RPBE single point on a slab in our DFT code, with a search for lower electronic states, 2 runs (72 to 85 atoms): 19 to 26 s each on 16 vCPUs (AMD EPYC).", "searches for saddles and their ends with a learned potential, and not DFT (85 atoms): 16 s on one shared H100.", "rev-vdW-DF2 force constants of an adsorbate by finite differences in our DFT code, 3 runs (85 atoms): 346 to 572 s each on 16 vCPUs (AMD EPYC)."]}